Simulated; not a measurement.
{"formula": "Ca2Ni2Rh", "space_group": "Immm", "property": "phonon-limited electrical resistivity", "method": {"name": "Harmonic phonons and their coupling to the electrons by linear response in r²SCAN, without spin–orbit coupling, and then the Boltzmann equation, whose result our own script scales to the converged plasma energy", "program": "dft", "known_error": "In our tests it gave 0.35 to 1.6 times the measured resistivities of 37 compounds, and typically 0.85 times."}, "notes": ["The mesh of phonons stands for a supercell 12 Å wide. The electrons' smearing of 0.4 eV, with which the phonons were calculated, can hide a weak charge-density wave. For the sums over the Fermi surface, the phonons and their coupling were interpolated onto a much denser mesh.", "The resistivity that is given without an axis is the inverse of the conductivity's mean over directions, the mean free path is a mean too, and the plasma energy a root mean square.", "In our tests on 20 superconductors, λ in r²SCAN was typically 1.5 times the value inferred from experiment."], "caution": "Some of these results are doubtful; see the notes after them.", "structure": {"cell": {"a": 4.298, "b": 4.857, "c": 8.779}, "sites": [["Ca", "4i", 0, 0, 0.3034], ["Ni", "4g", 0, 0.2515, 0], ["Rh", "2b", 0, 0.5, 0.5]], "relaxed_in": "r²SCAN", "starting_structure": "a calculated one from the Alexandria database"}, "values": {"resistivity_300K_microohm_cm": 14, "resistivity_by_axis_300K_microohm_cm": {"a": 9.4, "b": 11, "c": 47}, "resistivity_rise_300K_percent_per_K": 0.36, "resistivity_77K_microohm_cm": 2.2, "resistivity_of_8nm_wire_along_best_of_three_axes_300K_microohm_cm": 20, "current_weighted_mean_free_path_300K_nm": 17, "drude_lifetime_300K_fs": 29, "electronic_thermal_conductivity_by_wiedemann_franz_300K_W_per_m_K": 53, "plasma_energy_eV": 3.5, "plasma_energy_by_axis_eV": {"a": 4.3, "b": 3.9, "c": 1.6}, "root_mean_square_fermi_speed_1e6_m_per_s": 0.47, "states_of_both_spins_at_fermi_level_per_eV_per_atom": 0.39, "electron_phonon_coupling_lambda": 0.14, "transport_electron_phonon_coupling": 0.15, "phonon_energy_below_which_half_of_the_transport_coupling_lies_meV": 16, "phonon_energy_below_which_half_of_the_resistivity_at_77K_lies_meV": 14}, "ground_state": {"method": "r²SCAN", "program": "dft", "energy_above_hull_meV_per_atom": 29, "magnetic_order": "none"}, "notes_on_the_results": {"notes": ["The density of states is averaged over much less than 0.1 eV, and a mean over that range differs from it.", "In μΩ cm, the resistivity is 1207 times the transport coupling, λ_tr, over the square of the plasma energy in eV, times 0.96 for how fully 300 K excites the phonons, and times 0.95 for the rest: the current favours the states that scatter least, and the bands change within kT of the Fermi level. The rise with temperature and the value at 77 K are by Ziman's formula, which at 77 K lay 10 to 80% above the full Boltzmann equation in our tests.", "The wire is a square one along a, the best of three directions at right angles, whose walls scatter every electron diffusely. Wires in other directions may differ: in our two tests on cubic metals, they gave up to 7% more in NiAl, and about twice as much in ReO₃.", "The mean free path isn't scaled to the converged plasma energy, and its convergence with the mesh for the Fermi surface wasn't checked. With an eighth of the points on the mesh for the Fermi surface, the resistivity comes out within 1%, and the wire's differs by under 1%. The full mesh's density of states is within 3% of the converged one. The phonons' own mesh wasn't refined. At q = (0, 0.5, 0.5) and q = (0.5, 0, 0.5) in the reciprocal axes of the cell that is given, where a distortion would double the primitive cell, the phonons are merely interpolated, so an instability there could be missed."]}, "run_times": {"this_property": ["r²SCAN single point, 2 runs (5 atoms): 3 s (120 k-points) and 12 s (960 k-points) on 4 vCPUs (Intel Xeon 6975P-C).", "r²SCAN relaxation (5 atoms, 432 k-points, 2 steps): 12 s on 4 vCPUs (Intel Xeon 6975P-C).", "r²SCAN DFPT electron–phonon coupling with its ground state, Boltzmann resistivity and Eliashberg equations (5 atoms, 432 k-points, 16-point q-mesh, 8,192-point fine k- and q-mesh): 34 min on 60 vCPUs (Intel Xeon).", "Together these used 34 vCPU-hours."]}}